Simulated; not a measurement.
{"formula": "AuScS2", "space_group": "C2/m", "property": "refractive index and optical absorption", "method": {"name": "r²SCAN by independent particles, moved to HSE06's gap, without excitons, local fields, phonons or spin–orbit coupling", "program": "dft", "known_error": "In our tests on 54 crystals with direct gaps over 1.2 eV, it missed the refractive index measured below the gap by 3% on average, while Abbe numbers were about a quarter too high, and absorption near the edge was often only half the measured."}, "notes": ["If p, d or f levels of Au form a band edge, spin–orbit coupling mixes them, which can brighten a weak or forbidden transition, though not one that parity forbids, and can shrink the spread between polarisations.", "The onsets share the error of HSE06's gap. In our tests on 150 semiconductors to which it gave 1 to 4 eV, HSE06 missed the measured gap by 0.3 eV on average, and was up to about 1 eV too narrow in ionic ones.", "Coordinates of k are in the reciprocal axes of the conventional cell.", "The remaining notes are on the crystal's structure and ground state.", "The gap in r²SCAN is typically 20 to 30% too narrow, by our tests."], "caution": "Some of these results are doubtful; see the notes after them.", "values": {"refractive_index_at_long_wavelengths": 2.69, "electronic_permittivity": 7.21, "refractive_index_at_589_nm": 3.01, "refractive_index_at_589_nm_by_polarisation": {"at 9° from c": 2.68, "along b": 3.08, "nearly perpendicular to the bc plane": 3.26}, "birefringence_at_long_wavelengths": 0.363, "birefringence_at_589_nm": 0.578, "abbe_number": null, "onset_of_direct_absorption_at_1_per_μm_eV": 2.4, "onset_above_band_gap_eV": 0.51, "onset_of_direct_absorption_at_10_per_μm_eV": 2.53, "direct_absorption_at_589_nm_per_μm": 0.022, "efficiency_of_an_ideal_solar_cell_0.5_μm_thick_by_direct_absorption_percent": 12.5}, "structure": {"cell": {"a": 7.261, "b": 14.682, "c": 3.653, "beta": 113.3}, "sites": [["Au", "4i", 0.2349, 0, 0.2554], ["Sc", "4g", 0, 0.2889, 0], ["S", "8j", 0.2495, 0.3438, 0.7021]], "relaxed_in": "r²SCAN", "starting_structure": "a calculated one from the Alexandria database"}, "ground_state": {"method": "r²SCAN", "program": "dft", "energy_above_hull_meV_per_atom": 105, "magnetic_order": "none"}, "notes_on_the_results": {"notes": ["Every transition is moved up by 0.66 eV, which makes the least direct gap 2.05 eV, as in HSE06. The band gap in HSE06 is 1.89 eV, and without phonons nothing is absorbed between the two.", "The transition across r²SCAN's least direct gap, at the zone-boundary point k = (0, 1, 0), is forbidden or nearly so: its Kane energy 2|p|²/m is under 0.01 eV. The first transition at that point whose mean Kane energy is 1 eV or more lies 0.42 eV higher.", "Direct absorption that is under 1 per μm, but can still matter in a thick piece, begins at the least direct gap of 2.05 eV.", "Some polarisation reaches 1 per μm at 2.38 eV, and at 2.69 eV all of them do, a spread of 0.31 eV. The first polarisation lies at 53° from c and the last along b, 90° apart.", "Up to 9 eV, the mean ε₂, smoothed by 0.1 eV, has a peak of 11 at 5.4 eV.", "Light of 589 nm lies above the direct gap, so the index there is the real part of a complex one, which we haven't tested and which can change fast with the wavelength. The mean index rises by 0.3658 from 656 to 486 nm, for an Abbe number of 5.5, which doesn't count, since the crystal absorbs at or near those wavelengths.", "Sunlight (AM1.5G) offers 17.1 mA/cm² above the band gap of 1.89 eV, of which a film 500 nm thick on a mirror, with no reflection at its front, absorbs 8.7 by direct transitions. With only the radiative loss of a perfect absorber with that gap, a film's efficiency would be 12.5%.", "Spin–orbit coupling, which is left out, narrows the least direct gap by 0.06 eV, and may move the onsets by as much."]}, "run_times": {"this_property": ["HSE06 single point with band energies (8 atoms, 84 k-points, bands at 5 k-points): 29 s on 16 vCPUs (Intel Xeon).", "r²SCAN single point with independent-particle optics (8 atoms, 96 k-points, 86 bands, k·p interpolation between the k-points): 70 s on 4 vCPUs (Intel Xeon).", "r²SCAN single point with independent-particle optics (8 atoms, 96 k-points, 1 k-point for the optics, 23 empty bands): 15 s on 4 vCPUs (Intel Xeon).", "Together these used 13 vCPU-minutes."]}}